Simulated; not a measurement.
{"formula": "Zr4InC2Se", "space_group": "P-6m2", "property": "relaxed structure and formation energy", "method": {"name": "r²SCAN", "program": "dft", "known_error": "On alloys and other crystals with few anions or none in our tests, it missed measured formation enthalpies by 0.05 eV per atom and volumes by 1.5% on average. Its competing phases and elements may have used any of our builds. Put on one zero, their energies agreed within 0.13 meV per atom in nine of ten, but about one magnetic run in fifty ended in another state."}, "notes": ["A learned potential took the relaxation's first steps, and DFT finished it. No distortion of lower symmetry was looked for, except any that an order of spins or orbitals brings, so the crystal may be unstable against one.", "The hull is built from a list of measured and predicted phases of these elements, in the same method. Most of those were relaxed by a learned potential and then loosely by DFT, which in a few left the potential's cell as it was.", "In our tests the cohesive energies of 22 transition metals missed by 0.4 eV per atom on average, and a compound carries its elements' errors in proportion.", "The states at the Fermi level are averaged over about 0.1 eV.", "A label such as Zr1 counts that element's sites, in the structure's order.", "Our list of phases has no other structure of this formula, so none was compared."], "structure": {"cell": {"a": 3.421, "c": 13.788}, "sites": [["Zr", "2g", 0, 0, 0.358], ["Zr", "2h", "1/3", "2/3", 0.1807], ["In", "1a", 0, 0, 0], ["C", "2i", "2/3", "1/3", 0.2688], ["Se", "1d", "1/3", "2/3", 0.5]], "relaxed_in": "r²SCAN", "before_relaxation": {"source": "a calculated one from the Open Quantum Materials Database", "space_group": "P-6m2", "cell": {"a": 3.427, "c": 13.851}, "sites": [["Zr", "2g", 0, 0, 0.358], ["Zr", "2h", "1/3", "2/3", 0.1809], ["In", "1a", 0, 0, 0], ["C", "2i", "2/3", "1/3", 0.2676], ["Se", "1d", "1/3", "2/3", 0.5]]}}, "values": {"formation_energy_eV_per_atom": -1.108, "energy_above_hull_meV_per_atom": 3, "cohesive_energy_eV_per_atom": 6.47, "band_gap_eV": 0.0, "states_at_fermi_level_per_eV_per_atom": 0.18, "unenhanced_sommerfeld_coefficient_mJ_per_K2_per_mol_of_atoms": 0.43, "density_g_per_cm3": 6.92, "volume_Å3_per_atom": 17.47, "magnetic_order": "none", "dimensions_of_bonding": 3, "is_polar": false, "nearest_neighbours_Å": {"Zr–C": 2.32, "Zr–Se": 2.78, "Zr–In": 3.18}, "neighbours": {"Zr1": "3 C at 2.33 Å, 3 Se at 2.78 Å and 9 Zr (3 at 3.14 and 6 at 3.42 Å) [ZrC₃Se₃ octahedron, angles 76 to 95°]", "Zr2": "3 C at 2.32 Å, 9 Zr (3 at 3.14 and 6 at 3.42 Å) and 3 In at 3.18 Å", "In": "6 Zr at 3.18 Å and 6 In at 3.42 Å [anticuboctahedron]", "C": "6 Zr (3 at 2.32 and 3 at 2.33 Å)", "Se": "6 Zr at 2.78 Å"}, "lowest_mixture_of_other_formulas": [{"formula": "Zr2InC", "space_group": "P6_3/mmc", "share_of_atoms": 0.5, "formation_energy_eV_per_atom": -0.832, "structure_is_from": "the Materials Project"}, {"formula": "Zr2CSe", "space_group": "P6_3/mmc", "share_of_atoms": 0.5, "formation_energy_eV_per_atom": -1.39, "structure_is_by_analogy": true}], "energy_above_that_mixture_meV_per_atom": 3}, "notes_on_the_results": {"notes": ["Through its 3 C and 3 Se, Zr1 shares a face with 1 Zr, edges with 9 Zr, and corners with 9 Zr (Zr–C/Se–Zr 138 to 180°). Through its 3 C, Zr2 shares edges with 3 Zr, and corners with 9 Zr (Zr–C–Zr 95 to 180°). That count leaves out In.", "The formation energy is relative to ω-Zr (lower in r²SCAN than its usual form), tetragonal In, graphite and trigonal Se.", "No lower state came from starting with parallel spins."]}, "run_times": {"relaxation_and_ground_state": ["The learned potential PET-MAD, first guess at the structure, which DFT may not use (8 atoms): 13 s on 4 vCPUs (Intel Xeon).", "r²SCAN single point, 5 runs (8 atoms): from 8 s (300 k-points, light settings) to 19 s (900 k-points) on 4 vCPUs (AMD EPYC), summing to 68 s.", "r²SCAN relaxation (8 atoms, 363 k-points, 5 steps): 19 s on 4 vCPUs (AMD EPYC).", "r²SCAN single point with band energies (8 atoms, 432 k-points, bands at 144 k-points): 28 s on 4 vCPUs (AMD EPYC).", "Together these used 8.5 vCPU-minutes."]}}